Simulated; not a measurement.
{"formula": "Sc2Mg2AgAu2Zn", "space_group": "P-4m2", "property": "plasma frequency and Fermi velocity", "method": {"name": "r²SCAN", "program": "The DFT code and BoltzTraP2 26.3.1", "known_error": "In our tests on 28 metals, its plasma frequencies missed the measured ones by 13% in the median and were mostly too high, most of all in the magnets Fe and FeSn, at 1.7 and 2.6 times the measured."}, "notes": ["BoltzTraP2 interpolated the bands from 354 irreducible k-points. The sums over the Fermi surface are at 300 K, without spin–orbit coupling. The plasma frequency is Drude's, unscreened. All electrons are taken to have one mean free path λ, which isn't calculated. Correlations that make electrons heavier are left out."], "structure": {"cell": {"a": 4.691, "c": 6.621}, "sites": [["Sc", "2g", 0, 0.5, 0.2543], ["Mg", "2g", 0, 0.5, 0.7493], ["Ag", "1a", 0, 0, 0], ["Au", "1b", 0.5, 0.5, 0], ["Au", "1d", 0, 0, 0.5], ["Zn", "1c", 0.5, 0.5, 0.5]], "relaxed_in": "r²SCAN", "starting_structure": "a calculated one from the Open Quantum Materials Database"}, "values": {"plasma_frequency_eV": 5.03, "rms_fermi_velocity_1e5_m_per_s": 5.73, "resistivity_times_mean_free_path_1e-16_ohm_m2": 11.9, "lowest_plasma_frequency_eV": 4.94, "highest_plasma_frequency_eV": 5.07, "resistivity_times_mean_free_path_along_best_axis_1e-16_ohm_m2": 11.6, "resistivity_times_mean_free_path_along_worst_axis_1e-16_ohm_m2": 12.6}, "ground_state": {"method": "r²SCAN", "program": "dft", "energy_above_hull_meV_per_atom": 3, "magnetic_order": "none"}, "notes_on_the_results": {"notes": ["The plasma frequency is 5.07 eV in the ab plane and 4.94 along c, with a root mean square of 5.03. On their own k-mesh, these sums have 0.54 states per eV and atom at the Fermi level.", "The resistivity times λ is 11.6 × 10⁻¹⁶ Ω m² in the ab plane and 12.6 along c, with a harmonic mean of 11.9."]}, "run_times": {"this_property": ["r²SCAN single point with band energies, 2 runs (8 atoms, 294 k-points): 20 s (bands at 60 k-points) and 32 s (bands at 144 k-points) on 4 vCPUs (AMD EPYC).", "r²SCAN single point with band energies, 3 runs (8 atoms, 294 k-points): from 17 s (bands at 354 k-points) to 19 s (bands at 320 k-points) on 16 vCPUs (AMD EPYC), summing to 55 s.", "BoltzTraP2, band interpolation and Boltzmann transport, 3 runs (8 atoms, 6 bands): from 7 s (60 irreducible k-points) to 8 s (144 irreducible k-points) on 4 vCPUs (Intel Xeon), summing to 22 s.", "Together these used 20 vCPU-minutes."]}}